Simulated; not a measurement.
{"formula": "Eu(SH)Br", "space_group": "P6_3mc", "property": "one free layer's structure and bands, and the energy to peel it off the crystal", "method": {"name": "r²SCAN+rVV10", "program": "dft", "known_error": "Layers with moments or a Hubbard U are all but untested against measurement, and in our tests of r²SCAN+rVV10 on others its exfoliation energies lay within the wide scatter of measurements for three crystals and 35% under the one measurement for a fourth, the gaps of 11 monolayers were on average a fifth narrower than tunnelling spectra give on a substrate (which itself narrows them), and the ionisation energies of three dichalcogenides were within 0.15 eV of the usual values on a substrate, so that with the narrow gaps their affinities came out 0.4 to 0.6 eV too large, while wide-gap BN's ionisation energy was 1.5 eV too small."}, "notes": ["Energies are for each Å² that the layer has in the crystal.", "A layer's two faces differ, and the crystal's layers all point one way, so the free layer's energy includes that of the field across it, which the crystal lacks.", "The layer is polar, so its ionisation energies and affinities are for its lower face and then its upper one, by the heights in its structure.", "The layer's values leave out spin–orbit coupling.", "The free layer keeps the order of spins that it has within the crystal, and no other was tried.", "The shortest contact between the crystal's layers is H–Br.", "The layer was relaxed with about 14 Å of vacuum between its images, keeping its symmetry, and wasn't tested for distortions or unstable vibrations. Its cell is converged to about 0.3% by its stress, with any steps made between relaxations in fixed cells.", "The space group and the ground state are the bulk crystal's, as are the sizes of the errors in the later notes, though their warnings about the method hold for the layer too.", "The remaining notes are on the crystal's structure and ground state.", "r²SCAN can make the volume of a compound of divalent Eu 5% too small.", "r²SCAN puts europium's filled 4f states too high, so the real gap may be much wider than r²SCAN's.", "r²SCAN+rVV10 can choose the wrong magnetic order, or give one to a crystal that really has none."], "caution": "Some of these results are doubtful; see the notes after them.", "structure": {"free_layer": {"layer_group_in_its_standard_setting": "p3m1", "cell": {"a": 4.477, "b": 4.477, "gamma": 120.0}, "columns": ["element", "x", "y", "height_Å", "moment_within_its_sphere_μB"], "atoms": [["Eu", 0.6667, 0.3333, -0.574, 6.86], ["H", 0.0, 0.0, 2.162, 0.0], ["S", 0.0, 0.0, 0.821, -0.01], ["Br", 0.3333, 0.6667, -2.162, -0.03]], "relaxed_in": "r²SCAN+rVV10"}, "bulk_crystal": {"cell": {"a": 4.569, "c": 11.417}, "sites": [["Eu", "2b", "1/3", "2/3", 0], ["H", "2a", 0, 0, 0.2201], ["S", "2a", 0, 0, 0.1025], ["Br", "2b", "1/3", "2/3", 0.3534]], "relaxed_in": "r²SCAN+rVV10", "starting_structure": "a calculated one, made by putting other elements into a structure from the Materials Project or the Crystallography Open Database and relaxing it with the learned potential PET-OMat"}}, "values": {"exfoliation_energy_meV_per_Å2": 15.1, "exfoliation_energy_meV_per_atom": 68, "exfoliation_energy_without_relaxing_the_layer_meV_per_Å2": 19.7, "layer_band_gap_eV": 1.02, "layer_gap_is_direct": null, "layer_least_direct_gap_within_one_spin_eV": 1.08, "layer_least_direct_gap_at": "M", "layer_ionisation_energy_eV": [4.11, 2.47], "layer_electron_affinity_eV": [3.09, 1.45], "layer_step_in_vacuum_level_eV": 1.64, "layer_magnetic_order": "ferromagnetic", "layer_net_moment_μB_per_formula_unit": 7.0, "layer_thickness_between_outermost_nuclei_Å": 4.32, "layer_strain_when_freed_percent": -2.0, "layer_spacing_in_the_crystal_Å": 5.71, "shortest_contact_between_layers_Å": 3.05}, "ground_state": {"method": "r²SCAN+rVV10", "program": "dft", "energy_above_hull_meV_per_atom": 76, "magnetic_order": "ferromagnetic", "kind_of_order_is_decided_in_this_method": false}, "notes_on_the_results": {"notes": ["The layer's gap comes out indirect, with its valence top at Γ and its conduction bottom at M, but by under 0.1 eV, too little for the method to settle.", "The layer's gap in HSE06 isn't given, since that is set up only for a layer with a gap of its own whose two faces' vacuum levels differ by under 0.5 eV.", "The remaining notes are on the crystal's structure and ground state.", "The magnetic order is undecided, since the lowest states are too close to rank with confidence.", "The gap depends on the order: in r²SCAN+rVV10 and on the same k-points, another state, with opposed spins and no net moment, has a gap that is 0.10 eV wider."]}, "run_times": {"this_property": ["r²SCAN+rVV10 single point, 7 runs (spin-polarised): from 6 s (4 atoms, 25 k-points, cell with vacuum) to 59 s (8 atoms, 196 k-points) on 4 vCPUs, summing to 3.1 min.", "r²SCAN+rVV10 relaxation in a fixed cell, 4 runs (spin-polarised): from 14 s (4 atoms, 49 k-points, cell with vacuum, 5 steps) to 1.7 min (8 atoms, 196 k-points, 5 steps) on 4 vCPUs (Intel Xeon), summing to 2.7 min.", "r²SCAN+rVV10 single point with band energies, 2 runs (4 atoms, 25 k-points, spin-polarised, cell with vacuum): 17 s (bands at 50 k-points) and 39 s (bands at 35 k-points) on 4 vCPUs.", "Together these used 27 vCPU-minutes."]}}